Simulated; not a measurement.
{"formula": "TaFe2", "space_group": "P6_3/mmc", "property": "phonon spectrum", "method": {"name": "harmonic phonons by finite displacements in r²SCAN", "program": "The DFT code for the forces and phonopy 4.13 for the interpolation, with our own scripts for the force constants and sums", "known_error": "In our tests on crystals that r²SCAN makes magnetic metals, the highest optical frequency at Γ, without any longitudinal shift, was typically 4% from the measured one and at worst 19% (12 crystals), but it gave a stable ferromagnet (hcp Co) a large imaginary mode in two programs."}, "notes": ["The force constants are from frozen waves at 8 distinct wavevectors, on a superlattice that is at least 15 Å across.", "The electrons are smeared by 0.15 eV, which weakens any anomaly that comes from the Fermi surface.", "The sums over the modes are given whether or not the crystal survives to each temperature, and leave out anharmonicity, thermal expansion, the electrons' part and the spins' part.", "The k-points can move a metal's low modes far: in our tests a denser mesh raised one by half in one metal, and made a large imaginary one real in another.", "An instability that the Fermi surface causes between the calculated wavevectors could be missed, as could a weak one to a uniform strain.", "The Debye temperature is that of a Debye spectrum with the same mean frequency, and can lie far from the usual one, which rests on the sound waves.", "The dispersion's lines are in the reciprocal axes of the conventional cell, and run from Γ up to the wave that doubles the primitive cell. A point with * is interpolated, which is least sure for the lowest branches, and can make a real mode imaginary.", "The values leave out spin–orbit coupling.", "The remaining notes are on the crystal's structure and ground state.", "r²SCAN can give a metal moments that are too large, or that the real one lacks, and can choose the wrong order."], "structure": {"cell": {"a": 4.863, "c": 7.907}, "sites": [["Ta", "4f", "1/3", "2/3", 0.0578], ["Fe", "2a", 0, 0, 0], ["Fe", "6h", 0.8307, 0.6614, 0.25]], "relaxed_in": "r²SCAN", "starting_structure": "a calculated one from the Materials Project"}, "values": {"has_imaginary_modes": false, "highest_frequency_cm-1": 393, "optical_frequencies_at_gamma_cm-1": [78, 78, 101, 125, 129, 129, 129, 138, 138, 144, 144, 149, 165, 165, 182, 187, 190, 190, 224, 224, 235, 235, 235, 250, 289, 289, 293, 293, 302, 302, 337, 376, 393], "frequencies_at_zone_boundary_cm-1": {"A": [52, 52, 52, 52, 95, 95, 120, 120, 132, 132, 132, 132, 152, 152, 152, 152, 176, 176, 185, 185, 207, 207, 207, 207, 269, 269, 269, 269, 301, 301, 301, 301, 307, 307, 386, 386], "M": [78, 82, 83, 85, 101, 107, 116, 118, 120, 132, 132, 134, 144, 157, 166, 181, 183, 185, 194, 208, 218, 224, 225, 230, 232, 242, 252, 253, 276, 278, 279, 282, 306, 332, 334, 356], "L": [83, 83, 89, 89, 104, 104, 122, 122, 123, 123, 126, 126, 160, 160, 172, 172, 191, 191, 193, 193, 216, 216, 222, 222, 245, 245, 256, 256, 279, 279, 280, 280, 314, 314, 349, 349]}, "dispersion_cm-1": {"(ζ, 0, 0)": {"ζ = 0": [0, 0, 0, 78, 78, 101, 125, 129, 129, 129, 139, 139, 144, 144, 149, 165, 165, 182, 187, 190, 190, 224, 224, 235, 235, 235, 250, 289, 289, 293, 293, 302, 302, 337, 376, 393], "ζ = 1/4*": [49, 55, 82, 86, 87, 100, 114, 127, 129, 129, 133, 136, 147, 153, 169, 169, 175, 185, 186, 187, 190, 224, 228, 233, 236, 238, 255, 276, 284, 285, 288, 291, 301, 334, 357, 376], "ζ = 1/2": [78, 82, 83, 85, 101, 107, 116, 118, 120, 132, 132, 134, 144, 157, 166, 181, 183, 185, 194, 208, 218, 224, 225, 230, 232, 242, 252, 253, 276, 278, 279, 282, 306, 332, 334, 356]}, "(ζ, ζ, 0)": {"ζ = 0": [0, 0, 0, 78, 78, 101, 125, 129, 129, 129, 139, 139, 144, 144, 149, 165, 165, 182, 187, 190, 190, 224, 224, 235, 235, 235, 250, 289, 289, 293, 293, 302, 302, 337, 376, 393], "ζ = 1/3": [82, 84, 84, 84, 106, 106, 116, 116, 129, 129, 135, 138, 142, 181, 181, 182, 188, 188, 191, 191, 203, 227, 227, 239, 244, 244, 244, 257, 257, 279, 279, 297, 315, 315, 333, 339], "ζ = 1/2": [78, 82, 83, 85, 101, 107, 116, 118, 120, 132, 132, 134, 144, 157, 166, 181, 183, 185, 194, 208, 218, 224, 225, 230, 232, 242, 252, 253, 276, 278, 279, 282, 306, 332, 334, 356]}, "(0, 0, ζ)": {"ζ = 0": [0, 0, 0, 78, 78, 101, 125, 129, 129, 129, 139, 139, 144, 144, 149, 165, 165, 182, 187, 190, 190, 224, 224, 235, 235, 235, 250, 289, 289, 293, 293, 302, 302, 337, 376, 393], "ζ = 1/4*": [28, 28, 57, 71, 71, 101, 124, 124, 129, 129, 136, 136, 146, 146, 157, 159, 159, 183, 187, 197, 197, 207, 216, 216, 249, 249, 277, 283, 283, 297, 297, 302, 302, 328, 380, 391], "ζ = 1/2": [52, 52, 52, 52, 95, 95, 120, 120, 132, 132, 132, 132, 152, 152, 152, 152, 176, 176, 185, 185, 207, 207, 207, 207, 269, 269, 269, 269, 301, 301, 301, 301, 307, 307, 386, 386]}}, "density_of_states": {"bin_width_cm-1": 20, "percent_of_modes": [0, 0, 1, 4, 7, 8, 13, 4, 7, 11, 6, 6, 6, 7, 8, 4, 3, 3, 2, 0]}, "mean_frequency_cm-1": 195, "mean_frequency_by_element_cm-1": {"Ta": 112, "Fe": 237}, "debye_temperature_of_the_mean_frequency_K": 375, "widest_gap_cm-1": 0, "zero_point_energy_meV_per_atom": 36.3, "vibrational_free_energy_meV_per_atom": {"50 K": 36, "100 K": 33, "200 K": 17, "298 K": -9, "600 K": -131, "1000 K": -353}, "vibrational_entropy_J_per_K_mol_atoms": {"50 K": 2.3, "100 K": 8.9, "200 K": 21.1, "298 K": 29.9, "600 K": 46.6, "1000 K": 59.2}, "isochoric_heat_capacity_J_per_K_mol_atoms": {"50 K": 5.5, "100 K": 13.8, "200 K": 20.9, "298 K": 22.9, "600 K": 24.4, "1000 K": 24.8}, "isochoric_specific_heat_at_298_K_J_per_g_K": 0.235, "mean_on_site_force_constant_N_per_m": {"Ta": 146, "Fe": 198}, "rms_displacement_along_one_axis_at_298_K_Å": {"Ta": 0.065, "Fe": 0.06}, "rms_displacement_along_one_axis_at_0_K_Å": {"Ta": 0.03, "Fe": 0.038}, "rms_displacement_by_axis_at_298_K_Å": {"Ta": {"c": 0.065, "perpendicular to c": 0.065}, "Fe": {"c": 0.06, "perpendicular to c": 0.061}}}, "measured": ["Measured: heat capacity 17.878 cal/(mol K) (298 K).", "Measured: heat capacity 24.934 J/(K·mol of atoms) (298 K).", "Measured: standard entropy 35.6 J/(K·mol of atoms) (298 K).", "Measured: standard entropy 106.7 J/(mol K) (hexagonal, 298 K).", "Measured: standard entropy 106.7 J/(mol K), or 35.57 J/(K·mol of atoms) (hexagonal, 298 K)."], "ground_state": {"method": "r²SCAN", "program": "dft", "energy_above_hull_meV_per_atom": 0, "magnetic_order": "ferromagnetic"}, "notes_on_the_results": {"notes": ["The zone's boundary is listed only where a wave doubles the cell. The softest mode there has 75% of its kinetic energy on Ta and 25% on Fe, and moves the atoms mostly perpendicular to c. Ta moves furthest.", "The spectrum has no gap wider than 6 cm⁻¹.", "The forces are those of its calculated ferromagnetic order at 0 K."]}, "run_times": {"this_property": ["r²SCAN single point, 27 runs (spin-polarised): from 15 s (12 atoms, 648 k-points) to 8.6 min (36 atoms, 6×6×6 k-mesh) on 16 vCPUs (AMD EPYC), summing to 1.7 h.", "r²SCAN single point, 13 runs (72 atoms, 108 k-points, spin-polarised): 7.8 to 12 min each on 32 vCPUs (AMD EPYC), summing to 2.1 h.", "phonopy, phonon spectrum and thermal properties from given force constants (12 atoms): 3 s on 4 vCPUs (AMD EPYC).", "phonopy, phonon density of states from given force constants (12 atoms): 2 s on 4 vCPUs (AMD EPYC).", "phonopy, phonon dispersion from given force constants (12 atoms): 2 s on 4 vCPUs (AMD EPYC).", "Together these used 93 vCPU-hours."]}}